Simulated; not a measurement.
{"formula": "Ni2RhSe6", "space_group": "C2/m", "property": "optical response and colour of a metal", "method": {"name": "r²SCAN+rVV10", "program": "dft", "known_error": "In our tests on 21 metals, its reflectance near 633 nm missed the measured one by 4 percentage points in the median, but by 19 to 28 in copper, TiN and AuAl₂, and in an earlier test by 38 in VN."}, "notes": ["The spectrum is that of independent particles, without local fields or spin–orbit coupling. The free electrons' damping isn't calculated, but taken as 0.1 eV. The transitions between bands are smeared by 0.1 eV, and their lifetimes, which would smooth peaks and dips, are left out.", "A reflectance is a flat surface's at normal incidence, and the colour is that of its mirror reflection in daylight. They and ε are means over polarisations. The film is free-standing and has that mean ε, and the sunlight is AM1.5G. The sphere is far smaller than the wavelength, and a value for a range is a mean over photon energy.", "Local fields would change ε most for light polarised perpendicular to its layers.", "The lowest plasmon is taken as the first energy at which ε₁ rises through zero with an ε₂ under 2, or under 5 if that zero is sharp. The strongest peak of energy loss can lie far higher. Over 8 eV ε₁ often grazes zero, so the plasmon can be many eV wide, and another zero could have counted. Its energy hasn't been tested against measurement."], "structure": {"cell": {"a": 11.784, "b": 3.591, "c": 7.928, "beta": 96.35}, "sites": [["Ni", "4i", 0.3302, 0, 0.6658], ["Rh", "2a", 0, 0, 0], ["Se", "4i", 0.1424, 0, 0.5222], ["Se", "4i", 0.1971, 0, 0.1426], ["Se", "4i", 0.4758, 0, 0.206]], "relaxed_in": "r²SCAN+rVV10", "starting_structure": "a calculated one from the Alexandria database"}, "values": {"unscreened_plasma_energy_of_free_electrons_eV": 3.26, "least_unscreened_plasma_energy_over_polarisations_eV": 2.63, "polarisation_of_plasmon_and_onset": "in the direction in which the crystal conducts best", "lowest_plasmon_eV": 21.34, "interband_onset_eV": null, "reflectance_percent": {"450 nm": 53, "550 nm": 55, "633 nm": 61, "650 nm": 61}, "permittivity_at_633_nm": {"ε1": -6.5, "ε2": 21}, "interband_ε2": {"0.5 eV": 48, "0.75 eV": 46, "1 eV": 41, "1.25 eV": 34, "1.5 eV": 30, "2 eV": 19, "3 eV": 12, "5 eV": 4.4}, "plasmonic_quality_−ε1/ε2_at_633_nm": 0.31, "colour_CIELAB": {"L*": 80, "a*": 2, "b*": 3, "C*": 4}, "sunlight_absorbed_by_an_opaque_piece_percent": 41, "daylight_through_a_10_nm_film_percent": 26, "width_of_hyperbolic_range_eV": 0.0, "absorption_of_a_small_sphere_in_water_um2_per_um3": {"400 to 700 nm": 17, "700 to 1350 nm": 4.3}, "mean_interband_ε2_from_800_to_2500_nm": 40}, "ground_state": {"method": "r²SCAN+rVV10", "program": "dft", "energy_above_hull_meV_per_atom": 16, "magnetic_order": "none"}, "notes_on_the_results": {"notes": ["The free electrons' plasma energy is 3.26 eV (3.6 along b, 3.5 at 34° from c and 2.6 at 28° from a). The plasmon is given for light polarised in the direction in which the crystal conducts best. That polarisation's ε₁ first rises through zero at 0.79 eV, but with an ε₂ of 50 that is too damped to count as a plasmon. The lowest zero that is sharp, or has little loss, is the plasmon at 21.34 eV.", "For light polarised in the direction in which the crystal conducts best, the ε₂ of the transitions between bands is already over 1 at 0.3 eV, the lowest energy that is looked at, so no onset is given. A clear window, in which it stays under 1 just above the plasmon, is looked for only where the plasmon lies under 5 eV.", "At 633 nm, depending on the polarisation, the reflectance runs from 56 to 64%, a contrast of 8 points.", "Between 0.5 and 5 eV, a small sphere of it in water absorbs with its most prominent peak at 4.92 eV, where its cross-section for each volume is 100 μm² per μm³ and ε is −1.6 + 3.9i for the polarisation that absorbs most. The sphere's plasmon needs ε₁ near −3.5 and a small ε₂.", "From 5.72 eV to 6.80 eV, ε₁ is negative for one polarisation and positive for another, and that is the widest of several such stretches. But to count as hyperbolic it has to be larger in size than ε₂ in both, and no such range is 0.05 eV wide. Within that stretch it comes nearest at 6.12 eV, where ε is −1.4 + 3.1i at 27° from a and 1.2 + 2.5i at 33° from c."]}, "run_times": {"this_property": ["r²SCAN+rVV10 single point with independent-particle optics (9 atoms, 384 k-points, 139 bands, k·p interpolation between the k-points): 76 s on 16 vCPUs (AMD EPYC)."]}}